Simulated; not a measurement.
{"formula": "ZrFe12", "space_group": "I4/mmm", "property": "magnetic moments under pressure", "method": {"name": "r²SCAN, from cells of slightly less and more volume with the shape and atoms relaxed, at 0 K", "program": "dft", "known_error": "In our tests of r²SCAN on three strongly magnetic metals, the net moment's fall with pressure was within 12% of the measured one in two of them, but three times too small in YFe₂, and in 29 crystals whose d ln m/d ln V was 1 or more, another meta-GGA found no magnetic order in half, and typically differed by a factor of two in the rest."}, "notes": ["The remaining notes are on the crystal's structure and ground state.", "r²SCAN puts the magnetic metals Cr, Fe and Co too low in energy beside many of their compounds, so one that has been made can seem unstable, most of all where that element is among its competing phases.", "r²SCAN can give a metal moments that are too large, or that the real one lacks, and can choose the wrong order."], "values": {"log_moment_slope_with_log_volume": 0.64, "hydrostatic_bulk_modulus_GPa": 161}, "structure": {"cell": {"a": 8.355, "c": 4.761}, "sites": [["Zr", "2a", 0, 0, 0], ["Fe", "8f", 0.25, 0.25, 0.25], ["Fe", "8i", 0.3572, 0, 0], ["Fe", "8j", 0.2837, 0.5, 0]], "relaxed_in": "r²SCAN", "starting_structure": "a guess, made by putting other elements into a known structure and scaling its cell"}, "ground_state": {"method": "r²SCAN", "program": "dft", "energy_above_hull_meV_per_atom": 51, "magnetic_order": "ferrimagnetic"}, "notes_on_the_results": {"notes": ["With 2% less and more volume (steps of 0.02 in ln V), and the shape and atoms relaxed, in the same magnetic order, the pressure changes by +3.36 and −3.09 GPa, which is a bulk modulus of 161 GPa. Each 1% of volume changes a by 0.33% and c by 0.34%.", "The integral of the spin density's size, which is 2.79 μB per atom, changes by −1.30% when squeezed and by +1.26% when stretched, so d ln m/d ln V is 0.64. The net moment changes by −0.271 and +0.256 μB per formula unit."]}, "run_times": {"this_property": ["r²SCAN relaxation in a fixed cell, 5 runs (13 atoms, 648 k-points, spin-polarised): from 35 s (1 step) to 53 s (3 steps) on 16 vCPUs (Intel Xeon), summing to 3.6 min."]}}